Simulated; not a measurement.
{"formula": "Zr2NiP", "space_group": "P2_1/m", "property": "electric field gradients and quadrupole couplings", "method": {"name": "r²SCAN", "program": "our DFT code", "known_error": "In our tests on 74 crystals, 83 quadrupole couplings of various elements lay typically 10% from the measured ones, and within 25% four times in five, though small ones can be far off."}, "notes": ["The gradients are for atoms at rest. Vzz is the tensor's principal value of largest size. A coupling is the size of eQVzz/h, for the isotope's tabulated quadrupole moment Q (Stone, IAEA, INDC(NDS)-0833, 2021). A site's number counts its element's sites in the structure's order.", "The gradient at Ni is less sure than the known error says. In our repeats of gradients over 0.3 × 10²¹ V/m² that passed our other checks, our DFT code's and VASP's sizes differed by over a quarter at 17 of 48 sites of Ni and 12 of 44 of Ir, against 4% of all others."], "caution": "Some of these results are doubtful; see the notes after them.", "values": {"sites": {"Zr1": {"Vzz_1e21_V_per_m2": -2.19, "asymmetry": 0.84, "isotope": "91Zr", "quadrupole_coupling_size_MHz": 9.31, "highest_NQR_line_MHz": 2.53}, "Zr2": {"Vzz_1e21_V_per_m2": -3.33, "asymmetry": 0.17, "isotope": "91Zr", "quadrupole_coupling_size_MHz": 14.2, "highest_NQR_line_MHz": 4.22}, "Ni": {"Vzz_1e21_V_per_m2": -2.0, "asymmetry": 0.53, "Vzz_axis": "at 85° to its shortest bond (to P)", "isotope": "61Ni", "quadrupole_coupling_size_MHz": 7.83, "highest_NQR_line_MHz": 4.09}, "P": {"Vzz_1e21_V_per_m2": 0.8, "asymmetry": 0.61}}}, "structure": {"cell": {"a": 5.245, "b": 3.631, "c": 7.468, "beta": 110.12}, "sites": [["Zr", "2e", 0.2153, 0.25, 0.4245], ["Zr", "2e", 0.7203, 0.25, 0.9308], ["Ni", "2e", 0.1487, 0.25, 0.7912], ["P", "2e", 0.6434, 0.25, 0.2889]], "relaxed_in": "r²SCAN", "starting_structure": "a calculated one from the Materials Project"}, "ground_state": {"method": "r²SCAN", "program": "our DFT code", "energy_above_hull_meV_per_atom": 0, "magnetic_order": "none"}, "notes_on_the_results": {"notes": ["By Löwdin's projections, Ni's d orbitals hold 8.78 electrons, and dxy + dx²−y² − (dxz + dyz)/2 − dz² is −0.06, with z along the axis of Vzz. These counts move charge from anions to cations, so they compare only between sites with like neighbours, and to about 0.03 electron. A positive imbalance makes Vzz more positive, but uneven p orbitals, which aren't counted, often outweigh it.", "At Zr1, Zr2 and P, a coarser mesh of k-points may change the gradient by up to a quarter, or by 0.04 × 10²¹ V/m² where it is small.", "Where the asymmetry is near 1, Vzz's sign and axis say little."]}, "run_times": {"this_property": ["Our DFT code, r²SCAN single point with electric field gradients, 2 runs (8 atoms): 12 s (1,404 k-points) and 23 s (3,024 k-points) on 16 vCPUs (AMD EPYC).", "Our DFT code, r²SCAN single point (8 atoms, 672 k-points): 24 s on 16 vCPUs (AMD EPYC).", "Together these used 16 vCPU-minutes."]}}